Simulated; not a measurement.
{"formula": "CaCO3", "space_group": "R-3c", "property": "relaxed structure and ground state", "method": {"name": "RPBE", "program": "dft", "in_general": "The crystal is relaxed with density functional theory in a plane-wave PAW code, using RPBE, a GGA functional, with spin. DFT starts from a learned potential's guess (PET-MAD or PET-OMat) where that lies near the starting structure, and from the starting structure too where the guess goes far. A few collinear magnetic orders are tried wherever a moment survives, and the relaxation keeps the starting symmetry unless such an order lowers it. All this is at 0 K, for perfectly ordered crystals, without zero-point energy, spin–orbit coupling, a Hubbard U or long-range dispersion forces."}, "structure": {"cell": {"a": 5.097, "c": 17.704}, "sites": [["Ca", "6b", 0, 0, 0], ["C", "6a", 0, 0, 0.25], ["O", "18e", 0.2554, 0, 0.25]], "relaxed_in": "RPBE", "starting_structure": "a measured one from the Crystallography Open Database", "before_relaxation": {"space_group": "R-3c", "cell": {"a": 4.988, "c": 17.061}, "sites": [["Ca", "6b", 0, 0, 0], ["C", "6a", 0, 0, 0.25], ["O", "18e", 0.2567, 0, 0.25]]}}, "values": {"volume_Å3_per_atom": 13.28, "density_g_per_cm3": 2.5, "formation_energy_eV_per_atom": -2.148, "band_gap_eV": 5.11, "least_direct_gap_eV": 5.16, "magnetic_order": "none"}, "measured": ["Measured at 297 K: a = 4.988 Å and c = 17.061 Å (Markgraf and Reeder, American Mineralogist 70, 590, 1985; COD 9000965). The relaxed volume is 8.3% larger. In the measured cell, the relaxed fractional coordinates put every atom within 0.01 Å of its measured place."], "notes_on_the_results": {"notes": ["Relaxed CaCO₃: space group R-3c, 10 atoms in the primitive cell, 13.28 Å³ per atom, 2.50 g/cm³", "Neighbours: Ca has 6 O at 2.43 Å [CaO₆ octahedron, angles 87 to 93°]. C has 3 O at 1.30 Å. O has 1 C at 1.30 Å and 2 Ca at 2.43 Å.", "Formation energy: −2.148 eV per atom, from fcc Ca (space group Fm-3m), graphite (space group P6_3/mmc) and O₂ molecules.", "Magnetism: no moments survive from a start with parallel spins.", "Band gap (RPBE): 5.11 eV, indirect, from the zone-boundary point k = (0, 0.5, 1) to a point near k = (0, 0, 1.14). The least direct gap is 5.16 eV, at the zone-boundary point k = (0, 0.5, 1). Here k is in the reciprocal axes of the conventional cell."]}, "run_times": {"this_calculation": ["RPBE single point, 2 runs (10 atoms): 4 s (108 k-points, spin-polarised) and 4 s (320 k-points) on 4 vCPUs (AMD EPYC).", "RPBE relaxation (10 atoms, 108 k-points, 7 steps): 7 s on 4 vCPUs (AMD EPYC).", "RPBE single point with band energies, 2 runs (10 atoms, 108 k-points): 2 s (bands at 12 k-points) and 3 s (bands at 66 k-points) on 4 vCPUs (AMD EPYC).", "Together these used 80 vCPU-seconds."]}}